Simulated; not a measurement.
{"material": "amorphous SiO₂/largely crystalline HfO₂ with an oxide layer of 50% Ta and 50% Y, at 3.6×10¹⁴ cations/cm²", "family": "thinner and thicker dipole layers between amorphous silica and largely crystalline hafnia", "design": {"dopant": "Y", "codopant": "Ta", "share": 50, "cations": 4}, "added_cations_1e14_per_cm2": {"Ta": 1.81, "Y": 1.81}, "method": "Learned potentials made this structure. NEP89 quenched the two films, and PET-MAD relaxed them, and then, with every mass set to 25 u, melted the middle of the stack at 5000 K, held it at 3200 K for 4.5 ps, cooled it to 1400 K in 9 ps and then to 100 K, and relaxed it. r²SCAN at 500 eV (PAW, Γ point, dipole correction) then relaxed it for up to 12 steps, towards 0.12 eV/Å. Atoms tagged 0 stayed where the potentials put them, and those tagged 2 moved as one body. The undoped stacks' and crystalline oxides' values were calculated beforehand in the DFT code, with the same PAW files. A threshold shift is the vacuum step of a blank, which is the same stack with a layer of HfO₂, less this stack's. The blank's layer has as many cations as this one. What HSE06 adds to the blank is taken from a blank with eight. No cell was tested for whether bonds still join the silica to the hafnia.", "check_against_measurements": "At this dose the method failed its check. With La, Al and Y, mean shifts from the blank were 0.165 V off, where predicting no shift gives 0.166, though the three came out in the measured order. From the stack with no layer, which wasn't the check's zero, they were 0.05 V off. The measured values were interpolated or scaled from other doses, and the other elements and quantities are unchecked at this one. Measured with Ta alone, in other stacks: about +0.1 V from a cap of unknown dose (Sato et al., VLSI Symposium 2008). Measured with Y alone, in other stacks: −0.14 V for 0.1 nm of its oxide, and −0.22 V for 0.7 nm (Zheng et al., IEEE Transactions on Electron Devices, 2022).", "limits": "There is no silicon channel, gate metal or fixed charge, and the layer was put at the interface by hand. The potentials have no explicit long-range electrostatics. PET-MAD's energies favour large dipoles more than r²SCAN's do, so it probably exaggerates differences between layers. The slab's free faces can set its gap. The melt's height is fixed by an assumed volume for each oxide, which the added thickness mostly repeats.", "note": "This is one small glass. Its step scatters from glass to glass by 0.6 to 1.2 V, depending on the layer, so only the mean of many is a prediction. A state's shares are as the DFT code divides it among the atoms, and another division would give other shares.", "zero_of_the_shifts": "The blank only adds HfO₂ to HfO₂, which should shift nothing, yet its vacuum step lies 0.21 ± 0.05 V from that of the stack with no layer, for an unknown cause. So the zero of these shifts is unsure by about that much, and those from the blank were mostly more negative than the measured ones. This layer's mean shift is negative from the blank and positive from the stack with no layer, so the calculation doesn't show which way it moves a threshold.", "threshold_shift_of_all_cells_V": {"mean": -0.13, "standard_error": 0.082, "cells": 127, "mean_from_the_stack_with_no_layer": 0.084}, "r2SCAN": {"vacuum_step_hafnia_less_silica_eV": -1.877, "slab_gap_eV": 3.589, "highest_filled_state_shares": {"Si": 0.03, "O": 0.95, "Hf": 0.0, "Ta": 0.0, "Y": 0.01}, "lowest_empty_state_shares": {"Si": 0.0, "O": 0.39, "Hf": 0.6, "Ta": 0.0, "Y": 0.0}, "threshold_shift_V": 0.476, "largest_force_left_eV_per_angstrom": 0.068, "dopants": {"Ta": {"effective_coordination_number": 5.05, "oxygen_bond_angstrom": 1.944, "share_of_its_oxygens_on_Si": 0.33, "share_of_its_oxygens_on_Hf": 0.67}, "Y": {"effective_coordination_number": 4.95, "oxygen_bond_angstrom": 2.252, "share_of_its_oxygens_on_Si": 0.3, "share_of_its_oxygens_on_Hf": 0.6}}, "Si_O_Si_bridges": 44, "oxygens_on_one_Si": 8, "O_O_bonds": 0}, "structure_from_the_learned_potentials": {"cell_angstrom": [10.5, 10.5, 28.0], "elements": "Si O O Si Si Si Si O O Si Si O Si O O O O O O Si O O Si O O O O Si O Si O Si O O O O O O Si O O O Si O Si O Si Si O Si O Si Si O O Si O O O O O O O Si O Si O O O O O O O O O Hf Hf Hf O O O Hf O Hf O Hf O Hf Hf Hf O O O Hf O O Hf Hf O O Hf Hf O O O Hf O O Hf O O Hf O O O O O Hf Hf O O Hf O O Hf O O Hf Hf O O O O O O O O O O O Hf O O O O Ta O Ta O O O O Y Y O O", "tags": "000110000011010101110110011001011111011101001111100011011110010010101010121212222212222122112112112121211122111211212122112212222111211211211122111111111111", "positions_angstrom": [[0.76, 0.581, 5.924], [4.452, 4.374, 8.089], [8.65, 3.185, 6.813], [2.345, 3.548, 11.733], [10.19, 4.8, 10.466], [4.683, 7.5, 6.623], [5.706, 1.906, 6.016], [0.191, 9.733, 6.63], [2.17, 0.05, 5.271], [8.631, 1.666, 6.224], [6.291, 7.07, 10.692], [4.748, 6.717, 10.281], [9.533, 9.768, 7.773], [1.021, 5.914, 14.673], [4.379, 6.017, 6.01], [0.9, 3.859, 11.046], [1.183, 1.844, 6.849], [1.586, 0.291, 10.361], [9.034, 4.712, 11.599], [9.916, 0.716, 13.536], [5.341, 3.475, 5.751], [5.71, 10.295, 9.505], [8.157, 5.485, 12.714], [3.704, 10.429, 7.526], [3.813, 7.754, 7.979], [3.943, 10.152, 11.391], [0.181, 6.352, 10.384], [9.352, 4.511, 7.416], [2.787, 3.875, 6.113], [2.261, 5.875, 13.616], [4.206, 8.718, 5.633], [9.971, 6.45, 14.944], [9.953, 9.974, 9.325], [9.102, 6.537, 13.571], [9.626, 2.339, 14.053], [9.963, 0.686, 11.87], [7.197, 1.58, 5.473], [6.222, 8.552, 11.311], [3.232, 4.322, 9.16], [6.915, 6.16, 11.906], [8.646, 0.603, 7.466], [3.53, 4.013, 10.711], [1.56, 3.396, 7.06], [2.054, 3.38, 8.605], [3.437, 7.124, 9.404], [2.468, 4.332, 13.141], [1.134, 7.462, 11.09], [2.994, 0.841, 10.855], [2.345, 8.03, 10.161], [7.62, 7.162, 7.772], [9.89, 1.242, 5.23], [4.726, 0.668, 8.556], [5.583, 10.045, 11.148], [6.275, 0.452, 12.244], [8.622, 8.436, 7.769], [0.139, 10.21, 10.773], [7.182, 6.89, 9.331], [3.788, 1.503, 9.595], [2.246, 8.57, 15.526], [9.582, 4.357, 9.012], [0.354, 4.46, 6.781], [0.259, 8.748, 11.49], [4.675, 0.869, 5.296], [4.265, 4.461, 6.465], [8.702, 10.331, 14.05], [3.661, 10.243, 5.901], [2.588, 5.794, 9.097], [8.454, 5.859, 7.188], [1.84, 6.791, 12.372], [5.608, 1.663, 7.633], [7.714, 4.419, 13.887], [6.298, 7.531, 6.885], [1.986, 0.095, 16.977], [6.496, 1.547, 22.767], [7.44, 5.054, 19.084], [5.058, 1.546, 21.242], [5.986, 1.833, 16.976], [10.313, 5.041, 21.237], [6.17, 10.295, 20.955], [8.941, 5.04, 22.706], [3.644, 6.801, 20.762], [10.308, 1.546, 21.239], [9.759, 2.956, 16.952], [5.056, 8.547, 21.247], [3.642, 10.299, 20.759], [7.643, 10.294, 22.34], [8.902, 3.286, 20.754], [3.186, 6.793, 18.668], [7.646, 6.794, 22.34], [7.647, 3.291, 22.338], [4.269, 9.426, 16.874], [3.625, 6.401, 14.3], [3.685, 8.551, 22.719], [0.788, 4.876, 17.28], [4.215, 9.362, 13.958], [8.896, 6.796, 20.755], [3.42, 10.25, 18.576], [8.463, 10.422, 18.606], [1.244, 8.546, 22.767], [10.009, 5.077, 18.849], [2.393, 6.796, 22.344], [8.549, 3.366, 18.656], [6.179, 3.294, 20.946], [9.95, 1.629, 19.173], [9.959, 10.366, 17.266], [3.361, 3.23, 18.631], [0.93, 3.294, 20.946], [6.502, 5.042, 22.767], [0.709, 1.528, 17.601], [4.541, 6.737, 17.096], [4.753, 3.525, 17.173], [2.395, 3.294, 22.341], [7.215, 6.778, 17.237], [1.879, 3.184, 17.025], [0.922, 6.796, 20.954], [2.208, 8.62, 18.733], [0.92, 10.297, 20.953], [8.61, 6.882, 18.714], [2.391, 10.297, 22.343], [8.937, 8.546, 22.71], [9.549, 5.143, 15.871], [6.065, 8.523, 17.454], [3.686, 1.546, 22.716], [3.651, 3.292, 20.758], [5.974, 5.183, 17.622], [6.171, 6.797, 20.956], [1.25, 5.043, 22.767], [10.307, 8.546, 21.239], [5.062, 5.043, 21.243], [4.719, 5.122, 19.177], [6.922, 10.335, 17.153], [10.09, 8.274, 18.899], [8.893, 10.296, 20.753], [2.231, 4.928, 18.842], [4.752, 1.44, 18.802], [6.497, 8.545, 22.77], [2.2, 1.539, 19.0], [4.781, 8.541, 19.146], [1.244, 1.549, 22.768], [7.447, 1.717, 18.674], [0.831, 8.693, 17.087], [4.852, 1.174, 15.521], [3.69, 5.045, 22.712], [8.936, 1.541, 22.712], [0.881, 0.473, 14.164], [4.079, 8.032, 15.225], [6.019, 8.292, 15.388], [8.543, 3.299, 15.212], [7.54, 8.615, 18.965], [1.564, 6.692, 17.292], [7.365, 1.867, 15.349], [2.67, 1.971, 12.01], [6.572, 10.388, 14.304], [2.863, 0.304, 14.887], [9.947, 7.717, 15.929], [7.283, 3.725, 16.922]]}, "structure_after_r2SCAN": {"cell_angstrom": [10.5, 10.5, 28.0], "elements": "Si O O Si Si Si Si O O Si Si O Si O O O O O O Si O O Si O O O O Si O Si O Si O O O O O O Si O O O Si O Si O Si Si O Si O Si Si O O Si O O O O O O O Si O Si O O O O O O O O O Hf Hf Hf O O O Hf O Hf O Hf O Hf Hf Hf O O O Hf O O Hf Hf O O Hf Hf O O O Hf O O Hf O O Hf O O O O O Hf Hf O O Hf O O Hf O O Hf Hf O O O O O O O O O O O Hf O O O O Ta O Ta O O O O Y Y O O", "tags": "000110000011010101110110011001011111011101001111100011011110010010101010121212222212222122112112112121211122111211212122112212222111211211211122111111111111", "positions_angstrom": [[0.76, 0.581, 5.924], [4.452, 4.374, 8.089], [8.65, 3.185, 6.813], [2.29, 3.504, 11.696], [10.148, 4.792, 10.456], [4.683, 7.5, 6.623], [5.706, 1.906, 6.016], [0.191, 9.733, 6.63], [2.17, 0.05, 5.271], [8.631, 1.666, 6.224], [6.219, 7.074, 10.636], [4.675, 6.733, 10.265], [9.533, 9.768, 7.773], [0.842, 5.78, 14.615], [4.379, 6.017, 6.01], [0.855, 3.846, 11.017], [1.183, 1.844, 6.849], [1.582, 0.275, 10.28], [8.952, 4.652, 11.533], [9.835, 0.775, 13.422], [5.341, 3.475, 5.751], [5.707, 10.255, 9.453], [8.032, 5.446, 12.581], [3.704, 10.429, 7.526], [3.813, 7.754, 7.979], [3.912, 10.114, 11.283], [0.089, 6.36, 10.378], [9.352, 4.511, 7.416], [2.787, 3.875, 6.113], [2.118, 5.771, 13.573], [4.206, 8.718, 5.633], [9.784, 6.406, 14.789], [9.944, 9.943, 9.316], [8.985, 6.523, 13.393], [9.476, 2.393, 13.809], [9.974, 0.732, 11.776], [7.197, 1.58, 5.473], [6.19, 8.542, 11.295], [3.223, 4.33, 9.151], [6.791, 6.115, 11.812], [8.646, 0.603, 7.466], [3.485, 4.023, 10.714], [1.56, 3.396, 7.06], [2.054, 3.38, 8.605], [3.374, 7.124, 9.379], [2.344, 4.231, 13.133], [1.061, 7.451, 11.078], [2.981, 0.825, 10.785], [2.272, 8.006, 10.146], [7.62, 7.162, 7.772], [9.89, 1.242, 5.23], [4.726, 0.668, 8.556], [5.554, 10.028, 11.083], [6.223, 0.474, 12.151], [8.622, 8.436, 7.769], [0.144, 10.208, 10.733], [7.142, 6.898, 9.31], [3.806, 1.531, 9.58], [2.095, 8.505, 15.251], [9.582, 4.357, 9.012], [0.354, 4.46, 6.781], [0.255, 8.774, 11.507], [4.675, 0.869, 5.296], [4.265, 4.461, 6.465], [8.663, 10.32, 13.901], [3.661, 10.243, 5.901], [2.547, 5.786, 9.064], [8.454, 5.859, 7.188], [1.717, 6.722, 12.355], [5.608, 1.663, 7.633], [7.513, 4.42, 13.737], [6.298, 7.531, 6.885], [1.882, 0.049, 16.703], [6.314, 1.504, 22.459], [7.28, 5.014, 18.804], [4.876, 1.503, 20.933], [5.852, 1.803, 16.714], [10.132, 4.999, 20.929], [5.988, 10.252, 20.646], [8.759, 4.998, 22.397], [3.463, 6.759, 20.454], [10.126, 1.503, 20.93], [9.628, 2.925, 16.661], [4.874, 8.505, 20.939], [3.461, 10.256, 20.451], [7.462, 10.252, 22.031], [8.721, 3.243, 20.446], [3.022, 6.752, 18.388], [7.464, 6.751, 22.031], [7.465, 3.248, 22.029], [4.126, 9.373, 16.575], [3.491, 6.272, 14.234], [3.503, 8.508, 22.411], [0.663, 4.836, 16.973], [4.083, 9.272, 13.696], [8.714, 6.753, 20.446], [3.272, 10.217, 18.284], [8.339, 10.36, 18.3], [1.062, 8.504, 22.458], [9.857, 5.027, 18.556], [2.212, 6.753, 22.036], [8.406, 3.326, 18.368], [5.997, 3.252, 20.638], [9.811, 1.589, 18.853], [9.836, 10.317, 16.969], [3.199, 3.184, 18.321], [0.748, 3.251, 20.638], [6.32, 4.999, 22.459], [0.575, 1.481, 17.266], [4.387, 6.704, 16.842], [4.61, 3.479, 16.891], [2.213, 3.251, 22.032], [7.059, 6.727, 16.959], [1.748, 3.146, 16.713], [0.741, 6.753, 20.645], [2.058, 8.598, 18.457], [0.739, 10.254, 20.645], [8.488, 6.833, 18.396], [2.209, 10.254, 22.035], [8.755, 8.503, 22.401], [9.292, 5.137, 15.708], [5.93, 8.473, 17.192], [3.504, 1.504, 22.407], [3.47, 3.25, 20.45], [5.821, 5.143, 17.349], [5.989, 6.754, 20.648], [1.068, 5.0, 22.458], [10.126, 8.504, 20.931], [4.881, 5.0, 20.934], [4.544, 5.079, 18.879], [6.797, 10.273, 16.847], [9.922, 8.276, 18.645], [8.711, 10.254, 20.444], [2.069, 4.873, 18.535], [4.603, 1.392, 18.521], [6.315, 8.502, 22.461], [2.04, 1.504, 18.696], [4.621, 8.506, 18.852], [1.062, 1.506, 22.46], [7.315, 1.662, 18.374], [0.719, 8.677, 16.812], [4.743, 1.118, 15.27], [3.508, 5.002, 22.403], [8.755, 1.498, 22.404], [0.755, 0.621, 14.17], [3.95, 7.984, 14.992], [5.896, 8.222, 15.138], [8.379, 3.28, 15.001], [7.398, 8.56, 18.672], [1.399, 6.671, 17.067], [7.245, 1.81, 15.121], [2.633, 1.925, 11.961], [6.544, 10.292, 14.157], [2.8, 0.276, 14.621], [9.763, 7.677, 15.756], [7.125, 3.678, 16.669]]}, "run_times": ["melt and quench of 2 cells with the learned potential PET-MAD, 64 runs (156 atoms): 2,221 to 5,518 s each on 4 vCPUs (AMD EPYC, Intel Xeon).", "r²SCAN relaxation, 127 runs (156 atoms): 96 to 543 s each on 16 vCPUs (AMD EPYC, Intel Xeon).", "HSE06 single point, 4 runs (156 atoms): 345 to 803 s each on 16 vCPUs (AMD EPYC, Intel Xeon)."]}